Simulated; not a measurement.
{"formula": "Al2BiSb", "space_group": "I-42d", "property": "Seebeck coefficient against doping and temperature", "of": {"carriers": "electrons"}, "method": {"name": "Boltzmann equation at a constant relaxation time, on HSE06's bands with spin–orbit coupling, as our own script fitted them to its levels and r²SCAN's", "program": "The DFT code and BoltzTraP2 26.3.1", "known_error": "In our tests on 16 doped crystals with gaps under 1 eV in r²SCAN, it missed 66 measured coefficients by 20 μV/K in the median, and nine in ten by under 70."}, "notes": ["BoltzTraP2 interpolated the bands from 227 k-points that symmetry leaves distinct, and misses further points near the edges by about 2 meV.", "Each mass is that of one parabolic band with as many electrons and the same conductivity or Seebeck coefficient. Those are of the electrons alone, and count the undoped crystal's own among them.", "The values without an axis are for grains of all orientations side by side.", "While one sign of carrier conducts, the coefficient depends on how the relaxation time changes with energy, and not on its length. The second set of values has scattering in proportion to the density of states, which in doped crystals missed measurements by more, nearly always falling short, and sometimes had the wrong sign.", "Doping only moves the Fermi level in the static crystal's bands, which is crude at 10²¹ per cm³. Phonon drag and polarons are left out, and whether the crystal can be so doped or so heated isn't calculated.", "The remaining notes are on the crystal's structure and ground state.", "The ground state's two gaps alone don't show whether spin–orbit coupling has inverted the bands.", "Without spin–orbit coupling, the gap in r²SCAN+rVV10 of a compound of Pb, Bi or Po can be far wider than the real one, as it is in PbTe and Bi₂Te₃.", "With spin–orbit coupling a gap in r²SCAN+rVV10 is usually too narrow, unless the bands are inverted, so it needn't be nearer the real one than the gap without."], "caution": "Some of these results are doubtful; see the notes after them.", "values": {"net_doping_per_cm3": [1e+18, 1e+19, 1e+20, 1e+21], "seebeck_coefficient_microvolt_per_K": {"300 K": [-174, -146, -100, -41], "600 K": [-429, -288, -183, -78], "900 K": [-580, -403, -245, -109]}, "seebeck_coefficient_with_scattering_by_density_of_states_microvolt_per_K": {"300 K": [-92, 34, 14, -19], "600 K": [-224, -60, 37, -28], "900 K": [-340, -154, -9, -25]}, "seebeck_coefficient_by_axis_microvolt_per_K": {"a": {"300 K": [-173, -148, -101, -42], "600 K": [-431, -291, -184, -80], "900 K": [-583, -406, -247, -112]}, "c": {"300 K": [-177, -140, -98, -39], "600 K": [-424, -282, -179, -75], "900 K": [-572, -396, -239, -103]}}, "conductivity_over_relaxation_time_1e18_per_ohm_m_s": {"300 K": [0.4, 2.5, 16, 98], "600 K": [0.22, 1.9, 14, 95], "900 K": [0.15, 1.4, 12, 91]}, "conductivity_over_relaxation_time_by_axis_1e18_per_ohm_m_s": {"a": {"300 K": [0.41, 2.5, 16, 100], "600 K": [0.22, 1.9, 14, 100], "900 K": [0.15, 1.4, 13, 96]}, "c": {"300 K": [0.39, 2.5, 14, 89], "600 K": [0.21, 1.8, 13, 86], "900 K": [0.14, 1.3, 11, 80]}}, "undoped_seebeck_coefficient_microvolt_per_K": {"600 K": -446, "900 K": -272}, "undoped_seebeck_coefficient_with_scattering_by_density_of_states_microvolt_per_K": {"600 K": -710, "900 K": -451}, "undoped_seebeck_coefficient_by_axis_microvolt_per_K": {"a": {"600 K": -453, "900 K": -284}, "c": {"600 K": -432, "900 K": -247}}, "undoped_conductivity_over_relaxation_time_1e18_per_ohm_m_s": {"600 K": 0.00065, "900 K": 0.024}, "undoped_conductivity_over_relaxation_time_by_axis_1e18_per_ohm_m_s": {"a": {"600 K": 0.00065, "900 K": 0.025}, "c": {"600 K": 0.00063, "900 K": 0.023}}, "undoped_carriers_of_each_sign_per_cm3": {"600 K": 2100000000000000.0, "900 K": 1.1e+17}, "fermi_level_above_the_conduction_band_bottom_eV": {"300 K": [0.05, 0.15, 0.26, 0.46], "600 K": [-0.05, 0.07, 0.22, 0.45], "900 K": [-0.21, -0.03, 0.16, 0.43]}, "conductivity_mass_in_electron_masses": {"300 K": [0.07, 0.11, 0.18, 0.29], "600 K": [0.13, 0.15, 0.2, 0.3], "900 K": [0.19, 0.2, 0.23, 0.31]}, "seebeck_mass_in_electron_masses": {"300 K": [0.076, 0.27, 0.77, 1.4], "600 K": [0.3, 0.46, 0.89, 1.4], "900 K": [0.7, 0.76, 1.0, 1.3]}, "highest_power_factor_over_relaxation_time_1e10_W_per_m_K2_s": {"300 K": 20, "600 K": 63, "900 K": 110}, "doping_at_that_power_factor_per_cm3": {"300 K": 4e+20, "600 K": 5e+20, "900 K": 7e+20}, "seebeck_coefficient_at_that_power_factor_microvolt_per_K": {"300 K": -68, "600 K": -106, "900 K": -130}, "with_a_coefficient_of_at_least_100_microvolt_per_K": {"highest_power_factor_over_relaxation_time_1e10_W_per_m_K2_s": {"300 K": 15}, "doping_at_that_power_factor_per_cm3": {"300 K": 1e+20}, "seebeck_coefficient_at_that_power_factor_microvolt_per_K": {"300 K": -101}}, "gap_of_these_bands_eV": 0.86}, "structure": {"cell": {"a": 6.247, "c": 12.489}, "sites": [["Al", "8d", 0.2591, 0.25, 0.125], ["Bi", "4a", 0, 0, 0], ["Sb", "4b", 0, 0, 0.5]], "relaxed_in": "r²SCAN+rVV10", "starting_structure": "a calculated one from the Alexandria database"}, "ground_state": {"method": "r²SCAN+rVV10", "program": "dft", "energy_above_hull_meV_per_atom": 14, "magnetic_order": "none"}, "notes_on_the_results": {"notes": ["The bands are r²SCAN's, corrected by a fit to HSE06's own levels at 42 k-points. Near the edges the fit misses a point that is left out of it by about 5 meV, on average.", "The bands have a gap of 0.86 eV, against a gap of 0.73 eV in r²SCAN with spin–orbit coupling.", "Within 0.3 eV of their bottom, the conduction bands have minima at Γ (one valley), at the zone-boundary point k = (0.5, 0.5, 0) (2 valleys, shared by 2 bands, 0.17 eV higher) and at the zone-boundary point k = (0, 0, 1) (one valley, shared by 2 bands, 0.28 eV higher). Here k is in the reciprocal axes of the conventional cell. Valleys with a barrier of under 15 meV between them count as one.", "The undoped crystal's own electrons and holes change the coefficient by 10 μV/K or more up to 10¹⁸ per cm³ at 900 K, and the second set's often at heavier doping and lower temperature too. Those values hang on the gap, and on giving electrons and holes the same relaxation time.", "The undoped values hang on the gap, and the coefficient above all on the assumption that electrons and holes have the same relaxation time. At 600 K they hold only for a perfect crystal, since a real one's defects can outnumber so few carriers. At 300 K the gap is too wide for the sums to give them.", "The highest power factor is sought among the dopings of 10¹⁷ to 10²¹ per cm³ that give the coefficient the carriers' own sign, and leave the Fermi level within 0.5 eV of the gap. At 300 K its coefficient is under 100 μV/K in size, so the carriers' own conduction of heat would leave a poor thermoelectric."]}, "run_times": {"this_property": ["r²SCAN single point, 2 runs (8 atoms): 5 s (36 k-points) and 8 s (147 k-points) on 4 vCPUs (AMD EPYC).", "r²SCAN single point with band energies, 2 runs (8 atoms, 36 k-points): 6 s (bands at 14 k-points) and 10 s (bands at 49 k-points) on 4 vCPUs (AMD EPYC).", "r²SCAN+SOC single point with band energies, 4 runs (8 atoms, 36 k-points): from 12 s (bands at 20 k-points) to 34 s (bands at 136 k-points) on 16 vCPUs (AMD EPYC), summing to 92 s.", "r²SCAN+SOC single point with band energies (8 atoms, 36 k-points, bands at 6 k-points): 15 s on 4 vCPUs (AMD EPYC).", "Gaussian-process model of a hybrid's correction to the bands, 3 runs: 1 to 2 s each on 4 vCPUs (AMD EPYC), summing to 5 s.", "HSE06+SOC single point with band energies, 2 runs (8 atoms, 3×3×3 k-mesh, light settings): 1.7 min (bands at 16 k-points) and 1.9 min (bands at 20 k-points) on 16 vCPUs (AMD EPYC).", "BoltzTraP2, band interpolation and Boltzmann transport (8 atoms, 16 bands, 227 irreducible k-points): 10 s on 4 vCPUs (AMD EPYC).", "BoltzTraP2, band interpolation and search for valleys (8 atoms, 16 bands, 227 irreducible k-points): 7 s on 4 vCPUs (AMD EPYC).", "Together these used 87 vCPU-minutes."]}}